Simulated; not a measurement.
{"formula": "HgCl2", "space_group": "Pnma", "property": "relaxed structure and ground state", "method": {"name": "vdW-DF3-opt2", "program": "VASP 6.6.1", "in_general": "The crystal is relaxed with density functional theory in VASP, a plane-wave PAW code, using vdW-DF3-opt2, a nonlocal van der Waals functional, with spin. DFT starts from a learned potential's guess (PET-MAD or PET-OMat) where that lies near the starting structure, and from the starting structure too where the guess goes far. A few collinear magnetic orders are tried wherever a moment survives, and the relaxation keeps the starting symmetry unless such an order lowers it. All this is at 0 K, for perfectly ordered crystals, without zero-point energy, spin–orbit coupling or a Hubbard U. VASP gives the energies, forces and stresses, and our own optimiser moves the atoms and the cell, with the stress corrected for the finite cutoff."}, "structure": {"cell": {"a": 12.587, "b": 5.974, "c": 4.283}, "sites": [["Hg", "4c", 0.1266, 0.25, 0.0364], ["Cl", "4c", 0.2718, 0.25, 0.3689], ["Cl", "4c", 0.4827, 0.25, 0.8]], "relaxed_in": "vdW-DF3-opt2", "starting_structure": "a measured one from the Crystallography Open Database", "before_relaxation": {"space_group": "Pnma", "cell": {"a": 12.735, "b": 5.963, "c": 4.325}, "sites": [["Hg", "4c", 0.126, 0.25, 0.05], ["Cl", "4c", 0.255, 0.25, 0.406], ["Cl", "4c", 0.496, 0.25, 0.806]]}}, "values": {"volume_Å3_per_atom": 26.84, "density_g_per_cm3": 5.6, "formation_energy_eV_per_atom": -0.754, "band_gap_eV": 2.61, "least_direct_gap_eV": 2.61, "magnetic_order": "none"}, "measured": ["Measured at an unlisted temperature: a = 12.735 Å, b = 5.963 Å and c = 4.325 Å (Wyckoff, Crystal Structures, volume 1, 1963; COD 9009212). The relaxed volume is 1.9% smaller. In the measured cell, the relaxed fractional coordinates put every atom within 0.27 Å of its measured place. One Hg atom's 2 nearest Cl in the measured crystal lie at a mean of 2.26 Å, and in the relaxed one the same atoms lie at a mean of 2.32 Å. Either the calculation or the measurement may be at fault, since published coordinates are often much less sure than the cell."], "notes_on_the_results": {"notes": ["Relaxed HgCl₂: space group Pnma, 12 atoms in the primitive cell, 26.84 Å³ per atom, 5.60 g/cm³", "Neighbours: Hg has 2 Cl at 2.31 and 2.32 Å (179° apart) [4 more Cl at 3.33 to 3.39 Å]. Cl1 has 1 Hg at 2.32 Å. Cl2 has 1 Hg at 2.31 Å.", "The strongest bonds, judged by their lengths, form separate HgCl₂ groups, and the shortest contact between those is Cl–Cl at 3.23 Å.", "DFT ends in this structure both from the starting structure and from a learned potential's guess.", "Formation energy: −0.754 eV per atom, from bcc Hg (space group Im-3m; vdW-DF3-opt2 puts this form 17 meV per atom lower than α-Hg) and Cl₂ molecules.", "Magnetism: no moments survive from a start with parallel spins.", "Band gap (vdW-DF3-opt2): 2.61 eV, direct, at Γ."]}, "run_times": {"this_calculation": ["VASP, vdW-DF3-opt2 single point, 2 runs (12 atoms, spin-polarised, light settings): 67 s (12 k-points) and 85 s (18 k-points) on 16 vCPUs (AMD EPYC).", "The learned potential PET-OMat, finite-difference Hessian to precondition DFT's relaxation, 3 runs (12 atoms): 10 to 12 s each on 4 vCPUs (Intel Xeon), summing to 33 s.", "VASP, vdW-DF3-opt2 relaxation, 3 runs (12 atoms): from 2.6 min (12 k-points, 5 steps) to 6.5 min (12 k-points, 7 steps) on 16 vCPUs, summing to 12 min.", "VASP, vdW-DF3-opt2 single point with band energies (12 atoms, 36 k-points, bands at 76 k-points): 2.5 min on 16 vCPUs (AMD EPYC).", "Together these used 4.7 vCPU-hours."]}}